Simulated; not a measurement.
{"formula": "LiIrSn4", "space_group": "I4/mcm", "property": "optical response and colour of a metal", "method": {"name": "r²SCAN", "program": "dft", "known_error": "In our tests on 21 metals, its reflectance near 633 nm missed the measured one by 4 percentage points in the median, but by 19 to 28 in copper, TiN and AuAl₂, and in an earlier test by 38 in VN."}, "notes": ["The spectrum is that of independent particles, without local fields or spin–orbit coupling. The free electrons' damping isn't calculated, but taken as 0.1 eV. The transitions between bands are smeared by 0.1 eV, and their lifetimes, which would smooth peaks and dips, are left out.", "A reflectance is a flat surface's at normal incidence, and the colour is that of its mirror reflection in daylight. They and ε are means over polarisations. The film is free-standing and has that mean ε, and the sunlight is AM1.5G. The sphere is far smaller than the wavelength, and a value for a range is a mean over photon energy.", "The lowest plasmon is taken as the first energy at which ε₁ rises through zero with an ε₂ under 2, or under 5 if that zero is sharp. The strongest peak of energy loss can lie far higher. Over 8 eV ε₁ often grazes zero, so the plasmon can be many eV wide, and another zero could have counted. Its energy hasn't been tested against measurement."], "structure": {"cell": {"a": 6.62, "c": 11.399}, "sites": [["Li", "4c", 0, 0, 0], ["Ir", "4a", 0, 0, 0.25], ["Sn", "16l", 0.1578, 0.6578, 0.135]], "relaxed_in": "r²SCAN", "starting_structure": "a measured one from the Crystallography Open Database"}, "values": {"unscreened_plasma_energy_of_free_electrons_eV": 2.86, "least_unscreened_plasma_energy_over_polarisations_eV": 1.95, "polarisation_of_plasmon_and_onset": "along c", "lowest_plasmon_eV": 14.89, "interband_onset_eV": null, "reflectance_percent": {"450 nm": 58, "550 nm": 58, "633 nm": 60, "650 nm": 61}, "permittivity_at_633_nm": {"ε1": 2.3, "ε2": 29}, "interband_ε2": {"0.5 eV": 24, "0.75 eV": 19, "1 eV": 24, "1.25 eV": 35, "1.5 eV": 39, "2 eV": 28, "3 eV": 21, "5 eV": 9.5}, "colour_CIELAB": {"L*": 81, "a*": 1, "b*": 0, "C*": 1}, "sunlight_absorbed_by_an_opaque_piece_percent": 41, "daylight_through_a_10_nm_film_percent": 16, "width_of_hyperbolic_range_eV": 0.0, "absorption_of_a_small_sphere_in_water_um2_per_um3": {"400 to 700 nm": 9.7, "700 to 1350 nm": 2.3}, "mean_interband_ε2_from_800_to_2500_nm": 28}, "ground_state": {"method": "r²SCAN", "program": "dft", "energy_above_hull_meV_per_atom": 0, "magnetic_order": "none"}, "notes_on_the_results": {"notes": ["The free electrons' plasma energy is 2.86 eV (1.9 across c and 4.1 along c). The plasmon is given for light polarised along c, where the crystal conducts best. That polarisation's ε₁ first rises through zero at 0.79 eV, but with an ε₂ of 31 that is too damped to count as a plasmon. The lowest zero that is sharp, or has little loss, is the plasmon at 14.89 eV.", "Up to 8 eV, the mean ε₂ of the transitions between bands has a local peak of 39 at 1.5 eV. For light polarised along c, the ε₂ of the transitions between bands is already over 1 at 0.3 eV, the lowest energy that is looked at, so no onset is given. A clear window, in which it stays under 1 just above the plasmon, is looked for only where the plasmon lies under 5 eV.", "At 633 nm, by axis, ε is 10 + 29i across c and −14 + 28i along c. Depending on the polarisation, it reflects 56% across c and 69% along c, a contrast of 13 points.", "The absorption of a small sphere of it in water has no strong, clear peak between 0.5 and 5 eV, but rises to 54 μm² per μm³ by 5 eV. The sphere's plasmon needs ε₁ near −3.5 and a small ε₂.", "From 1.39 eV to 3.21 eV, ε₁ is negative for one polarisation and positive for another, and that is the widest of several such stretches. But to count as hyperbolic it has to be larger in size than ε₂ in both, and no such range is 0.05 eV wide. Within that stretch it comes nearest at 1.74 eV, where ε is 16 + 37i across c and −16 + 38i along c."]}, "run_times": {"this_property": ["r²SCAN single point with independent-particle optics (12 atoms, 245 k-points, 82 empty bands): 45 min on 4 vCPUs (AMD EPYC)."]}}